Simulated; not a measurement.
{"formula": "ZnSb2O6", "space_group": "P4_2/mnm", "property": "point defect", "of": {"defect": "Pr on Zn's site"}, "method": {"name": "HSE06 supercell at one k-point, with the atoms held where r²SCAN left them after a search in PBEsol, and corrected for its size, with the 4f electrons of Pr held in the core, as many as Pr³⁺ has", "program": "VASP 6.6.1, with our DFT code for the band gap and the permittivities, and pydefect 0.10.1 for the correction", "known_error": "This sort of defect wasn't checked systematically, but donors' levels deeper than 0.1 eV were 0.3 eV from measured ones on average, and anion vacancies' 0.5 eV; any level at which the 4f shell of Pr gains or loses an electron is missing, and so is any charge that needs one."}, "notes": ["Charges from +1 to −1 were calculated, in a supercell of 90 atoms whose images lie 10.4 Å apart. There, at one mean-value k-point, away from Γ, VASP relaxed ten defect structures with PBEsol, and then, with r²SCAN, the best at each charge that the defect held. A relaxation stops, often at its first step in the second functional, once it is predicted to gain under 4 meV more in the first or 8 meV in the second, and that gain is counted. One that runs out of steps may have up to 50 meV left. The size correction (after Kumagai and Oba) uses a static permittivity of 10.0 to 12.6 by axis.", "Only the nearest neighbours are listed, so longer bonds may be left out.", "The remaining notes are on the crystal's structure and ground state.", "The gap of an oxide of Zn, Cd, In or tetravalent Sn in r²SCAN is often half the real one."], "caution": "Some of these results are doubtful; see the notes after them.", "structure": {"cell": {"a": 4.682, "c": 9.294}, "sites": [["Zn", "2a", 0, 0, 0], ["Sb", "4e", 0, 0, 0.3322], ["O", "4f", 0.3111, 0.3111, 0], ["O", "8j", 0.3007, 0.3007, 0.3267]], "relaxed_in": "r²SCAN", "starting_structure": "a measured one from the Crystallography Open Database"}, "values": {"host_band_gap_eV": 2.77, "stable_charges": [1, 0], "transition_levels": [{"charges": "+1/0", "above_valence_band_eV": 2.74, "below_conduction_band_eV": 0.03, "kind": "shallow donor"}]}, "ground_state": {"method": "r²SCAN", "program": "our DFT code", "energy_above_hull_meV_per_atom": 0, "magnetic_order": "none"}, "notes_on_the_results": {"notes": ["VASP then ran HSE06 on two of the defect's structures and on the perfect cell, with the atoms held. Those are the states that were stable in r²SCAN or might become so, and the hybrid hasn't tested any other charge. The valence-band top is the perfect cell's highest level, moved by r²SCAN's step from its k-point to the true top, and the gap of 2.8 eV is HSE06's by our DFT code. These values leave out spin–orbit coupling, which hardly changes the ground state's gap.", "As the Fermi level rises through the gap, the defect's charge goes from +1 to 0. (+1/0) is shallow: no deeper state of its electron was found, and a hydrogen-like model with a calculated band mass of 0.25 free-electron masses binds it by roughly 0.025 eV. No negative state was found to be stable in the gap.", "Counting from the valence-band top, the study from r²SCAN's energies, in the same gap, has (+1/0) shallow, about 0.025 eV from the conduction-band bottom by a hydrogen-like model.", "At a charge of +1, it has 6 O at 2.23 to 2.40 Å, where Zn had 6 O at 2.07 Å, and lies 0.4 Å off the site.", "In HSE06 some of the charge is in a band at a charge of 0, so that state is left out.", "The 4f electrons of Pr are held in the core, so any band edge, level or trapping that they would bring is left out. At a charge of −1 the extra electrons spread widely from each of the search's usual starting structures that settled in PBEsol, whose conduction band lies too low. So four distorted starting structures were relaxed again at a k-point where that band lies 0.97 eV higher. None gave a settled structure with those electrons localised in the gap. A DX centre isn't ruled out.", "These further numbers aren't settled. A state at a charge of 0 isn't counted, since some of the charge is in a band. If it is counted, then by HSE06's own states, at +1 and 0, (+1/0) lies 0.66 eV inside the conduction band. The energy of so spread an electron depends on the cell. At its one k-point, the perfect crystal's lowest empty level lies 0.82 eV above the conduction-band bottom, and the electron gains up to 0.13 eV by exchange with itself.", "A shallow level's depth isn't the hybrid's own, since the model takes its mass and permittivity from the study in r²SCAN. HSE06 often makes so wide a gap too narrow, by a few tenths of an eV or, in the widest, by over 2 eV, so levels may lie further from one edge or both than is given, and one just inside the true gap may be missed."]}, "run_times": {"this_property": ["Our DFT code, r²SCAN single point (18 atoms, 75 k-points): 7 s on 4 vCPUs (Intel Xeon 6975P-C).", "Our DFT code, HSE06 single point with band energies (18 atoms, 75 k-points, bands at 2 k-points): 68 s on 16 vCPUs (AMD EPYC).", "Our DFT code, r²SCAN single point with band energies (18 atoms, 108 k-points, bands at 4 k-points): 11 s on 4 vCPUs (Intel Xeon Platinum 8488C).", "Our DFT code, r²SCAN DFPT Γ-point phonons, permittivity and Born charges with their ground state (18 atoms, 64 k-points, further k-points of its own for the field's response): 2.4 min on 4 vCPUs (AMD EPYC).", "pydefect, finite-size charge corrections, 12 runs: 2 to 3 s each on 4 vCPUs (AMD EPYC), summing to 28 s.", "Its runs, timed or not, include those on the perfect crystal, and the semilocal search for the defect's structures."]}}